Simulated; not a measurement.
{"material": "amorphous SiO₂/largely crystalline HfO₂ with an oxide layer of 75% B and 25% La", "family": "dipole layers between amorphous silica and largely crystalline hafnia", "design": {"dopant": "B", "codopant": "La", "share": 25}, "added_cations_1e14_per_cm2": {"B": 5.44, "La": 1.81}, "method": "Learned potentials made this structure. NEP89 quenched the two films, and PET-MAD relaxed them, and then, with every mass set to 25 u, melted the middle of the stack at 5000 K, held it at 3200 K for 4.5 ps, cooled it to 1400 K in 9 ps and then to 100 K, and relaxed it. r²SCAN at 500 eV (PAW, Γ point, dipole correction) then relaxed it for up to 12 steps, towards 0.12 eV/Å. Atoms tagged 0 stayed where the potentials put them, and those tagged 2 moved as one body. The undoped stacks' and crystalline oxides' values were calculated beforehand in the DFT code, with the same PAW files. A threshold shift is the vacuum step of a blank, which is the same stack with a layer of HfO₂, less this stack's.", "check_against_measurements": "This method missed its check: for six elements, differences between mean shifts were 0.32 V off, where 0.25 was allowed and predicting no change gives 0.44. That supports a large change's direction, and not its size. The other quantities are unchecked.", "limits": "There is no silicon channel, gate metal or fixed charge, and the layer was put at the interface by hand. The potentials have no explicit long-range electrostatics. PET-MAD's energies favour large dipoles more than r²SCAN's do, so it probably exaggerates differences between layers. The slab's free faces can set its gap. The melt's height is fixed by an assumed volume for each oxide, which the added thickness mostly repeats.", "note": "This is one small glass. Its step scatters from glass to glass by 0.6 to 1.2 V, depending on the layer, so only the mean of many is a prediction. A state's shares are as the DFT code divides it among the atoms, and another division would give other shares.", "zero_of_the_shifts": "The blank only adds HfO₂ to HfO₂, which should shift nothing, yet its vacuum step lies 0.26 ± 0.05 V from that of the stack with no layer, for an unknown cause. So the zero of these shifts is unsure by about that much, and those from the blank were mostly more negative than the measured ones.", "threshold_shift_of_all_cells_V": {"mean": -0.348, "standard_error": 0.078, "cells": 126, "mean_from_the_stack_with_no_layer": -0.085}, "r2SCAN": {"vacuum_step_hafnia_less_silica_eV": -1.577, "slab_gap_eV": 4.08, "highest_filled_state_shares": {"Si": 0.0, "O": 0.96, "Hf": 0.04, "La": 0.0, "B": 0.0}, "lowest_empty_state_shares": {"Si": 0.0, "O": 0.46, "Hf": 0.54, "La": 0.0, "B": 0.0}, "threshold_shift_V": 0.103, "largest_force_left_eV_per_angstrom": 0.503, "dopants": {"B": {"effective_coordination_number": 2.97, "oxygen_bond_angstrom": 1.375, "share_of_its_oxygens_on_Si": 0.29, "share_of_its_oxygens_on_Hf": 0.53}, "La": {"effective_coordination_number": 4.62, "oxygen_bond_angstrom": 2.407, "share_of_its_oxygens_on_Si": 0.25, "share_of_its_oxygens_on_Hf": 0.5}}, "Si_O_Si_bridges": 44, "oxygens_on_one_Si": 8, "O_O_bonds": 0}, "structure_from_the_learned_potentials": {"cell_angstrom": [10.5, 10.5, 29.0], "elements": "Si Si O O O O O Si O O Si O O O Si O O O Si O O Si Si O O O O Si O O O O Si O Si O Si O Si O O O O O Si O Si Si Si O O Si Si O O O O O O Si O O O O O Si O Si Si O Si O O O O Hf O Hf Hf Hf O O O O O O Hf Hf Hf O O O Hf Hf Hf O O O O O Hf O O O O Hf Hf O O Hf O Hf O O O Hf Hf O O O Hf Hf O O Hf O Hf Hf O Hf O Hf O O O O O O O O O O O O O La O B O O B O B O O B O O O B B O O La", "tags": "00011101010000001100100100011011000111101101111110000000010110110001011022212212211211211212211211212222111122221212121212111122212211111111222211111111111111111111", "positions_angstrom": [[7.484, 8.54, 6.29], [7.099, 0.85, 6.278], [1.597, 6.34, 5.948], [4.009, 0.223, 12.834], [6.565, 4.305, 12.367], [6.33, 6.935, 11.787], [4.735, 9.194, 8.956], [1.486, 8.616, 11.517], [6.748, 2.186, 5.412], [9.114, 0.036, 11.867], [2.865, 2.581, 6.415], [6.34, 3.605, 7.522], [8.898, 7.745, 6.336], [1.711, 3.65, 5.978], [1.023, 4.974, 6.589], [5.766, 0.5, 7.178], [2.571, 4.92, 12.804], [8.558, 5.695, 11.52], [5.43, 6.338, 6.053], [4.28, 2.982, 5.775], [7.807, 2.639, 9.936], [6.027, 9.98, 8.428], [9.657, 0.68, 8.108], [9.535, 4.523, 9.212], [5.428, 6.012, 7.668], [2.886, 7.628, 7.904], [1.308, 4.886, 8.191], [3.066, 3.522, 12.191], [0.62, 5.743, 10.73], [9.919, 5.189, 6.397], [6.641, 0.272, 9.721], [0.051, 5.479, 13.192], [6.574, 5.019, 8.305], [10.076, 2.051, 8.903], [5.82, 3.424, 5.982], [3.072, 1.051, 10.397], [6.486, 1.782, 10.282], [2.194, 2.202, 12.557], [1.577, 6.043, 13.382], [6.456, 7.503, 5.624], [5.173, 2.38, 9.557], [9.929, 3.422, 11.408], [7.07, 8.876, 7.838], [1.786, 7.504, 12.693], [6.958, 5.512, 11.367], [6.445, 5.036, 9.903], [10.003, 5.034, 11.734], [2.754, 0.752, 12.008], [9.175, 9.447, 10.703], [3.097, 2.569, 8.014], [2.08, 8.963, 5.818], [1.762, 10.338, 6.649], [2.645, 7.499, 6.3], [8.332, 1.097, 7.298], [2.472, 10.2, 8.092], [7.482, 9.965, 5.478], [10.321, 6.966, 8.348], [2.52, 8.552, 10.275], [4.007, 6.961, 5.61], [0.263, 5.599, 9.17], [1.589, 10.111, 12.161], [2.395, 1.121, 5.894], [9.42, 10.014, 9.202], [3.118, 3.631, 10.552], [0.201, 0.15, 6.978], [9.241, 6.435, 7.227], [7.943, 5.784, 7.918], [9.348, 3.077, 9.9], [3.154, 8.936, 8.826], [10.438, 8.439, 11.084], [3.556, 2.388, 9.569], [5.884, 4.93, 5.326], [5.659, 4.188, 21.658], [5.661, 7.689, 21.651], [8.186, 0.695, 21.852], [9.955, 8.111, 19.828], [8.183, 7.693, 21.849], [4.402, 0.689, 23.235], [5.846, 0.616, 19.492], [9.652, 4.191, 23.247], [2.932, 7.686, 21.842], [9.994, 8.281, 16.161], [0.712, 4.999, 17.522], [0.412, 0.702, 21.654], [7.5, 0.908, 14.444], [1.785, 5.831, 20.053], [4.404, 4.187, 23.241], [8.057, 2.575, 18.137], [2.811, 7.511, 19.254], [5.692, 2.441, 23.615], [7.322, 8.531, 15.92], [0.408, 4.189, 21.664], [9.652, 7.692, 23.236], [0.762, 6.818, 16.702], [0.433, 4.304, 19.419], [3.253, 2.435, 23.67], [1.568, 9.333, 20.079], [9.893, 2.225, 18.771], [0.444, 9.444, 23.598], [5.766, 7.627, 17.408], [1.82, 9.44, 22.131], [0.41, 7.688, 21.653], [2.936, 0.692, 21.845], [3.253, 9.437, 23.656], [8.769, 4.399, 18.849], [0.765, 0.786, 19.4], [5.119, 4.161, 19.41], [7.105, 5.802, 19.95], [8.502, 5.947, 23.669], [9.656, 0.693, 23.238], [5.663, 0.699, 21.656], [1.816, 2.439, 22.144], [7.17, 6.082, 16.34], [5.692, 9.44, 23.603], [9.721, 9.976, 18.977], [7.068, 5.941, 22.14], [3.172, 4.943, 16.38], [8.184, 4.192, 21.861], [4.455, 2.028, 19.128], [3.254, 5.942, 23.666], [6.011, 7.682, 19.375], [7.071, 9.444, 22.139], [1.558, 2.63, 20.016], [3.562, 4.083, 18.137], [8.66, 9.411, 17.298], [6.834, 2.446, 19.912], [4.401, 7.686, 23.23], [1.816, 5.936, 22.143], [8.505, 9.442, 23.667], [3.366, 1.935, 17.322], [0.442, 5.944, 23.615], [7.068, 2.443, 22.146], [0.754, 7.654, 18.491], [1.899, 0.772, 17.844], [6.828, 9.432, 20.108], [2.738, 3.14, 15.856], [4.523, 6.155, 19.552], [7.266, 0.603, 18.046], [8.097, 2.524, 16.156], [2.754, 6.878, 17.307], [8.504, 2.442, 23.674], [5.692, 5.94, 23.607], [0.444, 2.439, 23.618], [2.932, 4.188, 21.858], [9.18, 0.397, 15.946], [5.42, 10.38, 14.488], [6.951, 8.873, 13.012], [6.765, 7.41, 16.518], [1.819, 6.136, 14.998], [4.347, 8.87, 19.341], [8.416, 5.469, 19.596], [4.53, 3.253, 12.835], [8.236, 1.345, 15.51], [6.26, 1.969, 11.884], [8.262, 7.885, 18.628], [6.214, 5.118, 16.661], [6.358, 4.218, 17.756], [4.605, 0.787, 16.394], [5.07, 5.08, 15.941], [5.8, 3.181, 12.367], [7.034, 8.134, 11.876], [7.874, 8.444, 10.815], [9.543, 6.056, 20.104], [9.007, 9.562, 13.876]]}, "structure_after_r2SCAN": {"cell_angstrom": [10.5, 10.5, 29.0], "elements": "Si Si O O O O O Si O O Si O O O Si O O O Si O O Si Si O O O O Si O O O O Si O Si O Si O Si O O O O O Si O Si Si Si O O Si Si O O O O O O Si O O O O O Si O Si Si O Si O O O O Hf O Hf Hf Hf O O O O O O Hf Hf Hf O O O Hf Hf Hf O O O O O Hf O O O O Hf Hf O O Hf O Hf O O O Hf Hf O O O Hf Hf O O Hf O Hf Hf O Hf O Hf O O O O O O O O O O O O O La O B O O B O B O O B O O O B B O O La", "tags": "00011101010000001100100100011011000111101101111110000000010110110001011022212212211211211212211211212222111122221212121212111122212211111111222211111111111111111111", "positions_angstrom": [[7.484, 8.54, 6.29], [7.099, 0.85, 6.278], [1.597, 6.34, 5.948], [3.985, 0.319, 13.006], [6.626, 4.316, 12.348], [6.352, 6.976, 11.832], [4.735, 9.194, 8.956], [1.459, 8.735, 11.482], [6.748, 2.186, 5.412], [9.03, 0.251, 11.598], [2.865, 2.581, 6.415], [6.34, 3.605, 7.522], [8.898, 7.745, 6.336], [1.711, 3.65, 5.978], [1.023, 4.974, 6.589], [5.766, 0.5, 7.178], [2.669, 5.029, 12.645], [8.589, 5.743, 11.549], [5.43, 6.338, 6.053], [4.28, 2.982, 5.775], [7.806, 2.66, 9.906], [6.027, 9.98, 8.428], [9.657, 0.68, 8.108], [9.538, 4.522, 9.215], [5.428, 6.012, 7.668], [2.886, 7.628, 7.904], [1.308, 4.886, 8.191], [3.108, 3.585, 12.117], [0.623, 5.765, 10.718], [9.919, 5.189, 6.397], [6.658, 0.266, 9.714], [0.153, 5.483, 13.169], [6.574, 5.019, 8.305], [10.076, 2.051, 8.903], [5.82, 3.424, 5.982], [3.144, 1.071, 10.453], [6.508, 1.781, 10.266], [2.208, 2.298, 12.544], [1.66, 6.12, 13.229], [6.456, 7.503, 5.624], [5.2, 2.376, 9.53], [9.934, 3.438, 11.414], [7.07, 8.876, 7.838], [1.785, 7.594, 12.583], [6.987, 5.557, 11.379], [6.466, 5.083, 9.91], [10.022, 5.05, 11.739], [2.79, 0.833, 12.07], [9.112, 9.506, 10.605], [3.097, 2.569, 8.014], [2.08, 8.963, 5.818], [1.762, 10.338, 6.649], [2.645, 7.499, 6.3], [8.332, 1.097, 7.298], [2.472, 10.2, 8.092], [7.482, 9.965, 5.478], [10.321, 6.966, 8.348], [2.482, 8.617, 10.256], [4.007, 6.961, 5.61], [0.262, 5.598, 9.164], [1.587, 10.213, 12.158], [2.395, 1.121, 5.894], [9.409, 9.931, 9.086], [3.136, 3.656, 10.485], [0.201, 0.15, 6.978], [9.241, 6.435, 7.227], [7.943, 5.784, 7.918], [9.352, 3.078, 9.909], [3.154, 8.936, 8.826], [10.389, 8.576, 11.134], [3.586, 2.389, 9.557], [5.884, 4.93, 5.326], [6.091, 4.658, 21.206], [6.093, 8.158, 21.2], [8.618, 1.164, 21.4], [10.192, 8.505, 19.475], [8.615, 8.162, 21.397], [4.834, 1.158, 22.784], [6.136, 1.014, 18.865], [10.084, 4.66, 22.796], [3.364, 8.155, 21.391], [10.425, 8.817, 15.821], [1.268, 5.437, 17.151], [0.844, 1.171, 21.202], [7.527, 1.174, 14.302], [2.204, 6.287, 19.634], [4.836, 4.656, 22.789], [8.439, 3.083, 17.715], [3.193, 8.05, 18.878], [6.124, 2.91, 23.163], [7.748, 8.971, 15.562], [0.84, 4.658, 21.212], [10.084, 8.161, 22.784], [1.16, 7.357, 16.397], [0.862, 4.768, 19.012], [3.685, 2.904, 23.218], [2.088, 9.842, 19.632], [10.264, 2.692, 18.396], [0.876, 9.912, 23.146], [6.102, 8.164, 16.962], [2.252, 9.908, 21.679], [0.842, 8.157, 21.202], [3.368, 1.161, 21.393], [3.685, 9.906, 23.204], [9.206, 4.933, 18.274], [1.112, 1.231, 19.009], [5.566, 4.642, 19.072], [7.492, 6.208, 19.492], [8.934, 6.416, 23.217], [10.088, 1.162, 22.787], [6.095, 1.168, 21.204], [2.248, 2.908, 21.692], [7.461, 6.534, 15.918], [6.124, 9.909, 23.151], [10.113, 10.372, 18.632], [7.5, 6.41, 21.689], [3.421, 5.295, 16.125], [8.616, 4.661, 21.409], [4.815, 2.614, 19.087], [3.686, 6.411, 23.215], [6.391, 8.161, 18.942], [7.503, 9.912, 21.688], [2.0, 3.076, 19.536], [3.909, 4.558, 17.9], [9.032, 9.944, 16.965], [7.255, 2.941, 19.414], [4.833, 8.155, 22.779], [2.248, 6.405, 21.691], [8.937, 9.911, 23.215], [3.723, 2.425, 17.31], [0.874, 6.413, 23.163], [7.5, 2.912, 21.694], [1.066, 8.046, 18.229], [2.232, 1.195, 17.446], [7.23, 9.934, 19.642], [3.295, 3.429, 15.641], [4.924, 6.679, 19.152], [7.77, 1.052, 17.604], [8.397, 2.965, 15.719], [3.114, 7.508, 16.905], [8.936, 2.91, 23.223], [6.124, 6.409, 23.156], [0.876, 2.908, 23.166], [3.364, 4.657, 21.406], [9.487, 0.844, 15.494], [5.584, 10.483, 14.535], [6.884, 9.038, 12.948], [7.119, 7.86, 16.117], [2.054, 6.342, 14.782], [4.775, 9.393, 18.916], [8.802, 5.897, 19.125], [4.564, 3.305, 12.756], [8.437, 1.737, 15.169], [6.276, 1.981, 11.86], [8.593, 8.301, 18.205], [6.493, 5.581, 16.267], [6.699, 4.66, 17.321], [5.168, 1.122, 16.868], [5.299, 5.613, 15.642], [5.842, 3.21, 12.32], [7.007, 8.208, 11.886], [7.867, 8.472, 10.82], [9.891, 6.453, 19.741], [9.154, 9.84, 13.64]]}, "run_times": ["melt and quench of 2 cells with the learned potential PET-MAD, 64 runs (164 atoms): 2,804 to 8,060 s each on 4 vCPUs (AMD EPYC, Intel Xeon).", "r²SCAN relaxation, 128 runs (164 atoms): 140 to 1,223 s each on 16 vCPUs (AMD EPYC, Intel Xeon).", "HSE06 single point, 4 runs (164 atoms): 433 to 554 s each on 16 vCPUs (AMD EPYC)."]}